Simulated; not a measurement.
{"property": "binding of a point defect to a dislocation", "host": "Ge", "host_structure": "diamond-cubic", "dislocation": "90° Shockley partial", "burgers_vector": "1/6⟨112⟩, 2.32 Å long", "line": "⟨110⟩", "glide_plane": "{111}", "form": "glide set, with the double-period reconstruction", "defect": "Bi in place of Ge", "series": ["Substitutes for Ge, and its vacancy, at the 90° Shockley partial (double period) in Ge, by defect", "Bi in place of Ge at the dislocations of Ge, by dislocation", "Substitutional Bi at the 90° Shockley partial (double period) in diamond-cubic elements, by host"], "definition": "The defect's energy in the perfect crystal less that at its best place found at the core, each over the same cell without it, so that a positive value means attraction. The defect is defined by the atoms added and removed, and may take any shape. The main value has the Fermi level at the middle of each method's own gap, and on each side the charge that HSE06 makes stable there, among those found. The cores' own bands keep their filling.", "cell": "A periodic cell of 576 atoms, 16.1 Å long along the line, has two straight dislocations of opposite sign, joined by a ribbon of intrinsic stacking fault. Each lies 20 Å from the nearest other, and the cell was strained to cancel its mean stress, except along the line. One dislocation takes the defect.", "method": "Plane-wave PAW DFT in our DFT code, at 0 K, with no vibrations or spin–orbit coupling. Every run has a cutoff of 330 eV (the middle of its fade, and below the program's default for many elements), with our DFT code's larger frozen core for Ge, and Gaussian smearing of 0.01 eV. r²SCAN relaxed the structures, at its own lattice. The values in HSE06 and a dielectric-dependent r²SCAN hybrid (5.6% exact exchange, which is 1/ε∞ in r²SCAN) are single points on those. Each supercell's energy follows our DFT code's search for lower electronic states, magnetic ones included. The reference is a perfect supercell of 576 atoms with the same length along the line. Forces are under 0.02 eV/Å, at the k-point (¼, ¼, ¼). Charged cells have Kumagai and Oba's correction, with r²SCAN's static permittivity (a mean of 17.7), and the two cells are aligned by the potential at the atoms farthest from the cores. A charge counts only where our own test finds its carriers bound to the defect, and not spread through the cell or along a core. A carrier that only a hybrid's own relaxation would trap is missed.", "search": "At the core the learned potential PET-MAD made 79 relaxations, from unlike sites and from random leaps. At each charge of the main search another learned potential relaxed 59 starts. DFT relaxed 13 structures: the lowest of those and some sites picked for their strain or bonding, and at other charges its own lowest and some with a bond opened. The perfect crystal was searched likewise, with 3 in DFT.", "known_errors": "This kind of calculation missed its small check against measurements. In Si, r²SCAN binds neutral O 44% and neutral B 90% more strongly than measured, and neutral Au 53% more weakly, though measurements average over sites. A weaker check of sites, mostly against images of nitride alloys, passed with 9 of 10: in eight cases in GaN, AlN and diamond (four from one experiment) r²SCAN puts the solute on the observed side of the core, as its size alone would, and in GaN it picks the dislocation that gathers more Al, but not the one that gathers more Mg. Binding energies in other hosts, and the charge levels, are unchecked. In 15 repeats, a cell with 1.8 times the atoms changed r²SCAN's binding by 0.025 eV (3%) on average, and by up to 0.08 eV (20%) for a charged dopant in GaAs. In 5, a longer line changed it by 0.016 eV (1%) on average. In 29 random cases, two searches from different seeds, one twice as wide and neither with exchanges of atoms, gave main values within 0.05 eV in 25. For a vacancy and an interstitial in SiC they differed by 0.6 and 0.7 eV (19 and 66%). In 6 cases the energy at some charge differed by over 0.1 eV, so the other charges and the levels are less sure. On 67 bindings in 14 semiconductors, r²SCAN in VASP differed by 0.024 eV (2%) on average, and at most by 0.18 eV (43%), for Cu in InP. That leaves out five in which VASP ended in another spin state, and those in which it gave no value. In 58 tests of r²SCAN, PBEsol and RPBE on small cells, these settings gave forces within 0.5% of those at 600 eV with the default cores.", "doubts": ["Some of these results are doubtful; see the notes after them."], "charge": {"at_the_core": 1, "in_the_perfect_crystal": 1}, "binding_energy_eV": {"r²SCAN": 0.39, "HSE06": 0.36, "dielectric-dependent r²SCAN hybrid": 0.39}, "agreement": "All find attraction. They span 0.03 eV, or 8% of their mean size.", "by_charge": {"+1": {"r²SCAN at the core": "4 Ge at 2.72–2.83 Å, 0.0 μB", "r²SCAN in the perfect crystal": "4 Ge at 2.70 Å, 0.0 μB", "binding_eV": {"r²SCAN": 0.39, "HSE06": 0.36}}, "0": {"r²SCAN at the core": "4 Ge at 2.73–2.85 Å, 1.0 μB", "r²SCAN in the perfect crystal": "leaves electrons in a band"}, "−1": {"r²SCAN at the core": "5 Ge at 2.68–3.25 Å, 0.0 μB, but not stable while the clean core is neutral, so the core itself may hold these carriers", "r²SCAN in the perfect crystal": "leaves electrons in a band"}}, "charge_levels": {"about": "Transitions between the charges that count, in eV above the perfect crystal's valence edge, so with no shallow, hydrogen-like ones. HSE06 has only the charges that r²SCAN makes stable in or near its gap, at the core or in the crystal. The core's are given only within the window in which the clean core stays neutral, as judged by the clean array's bands and by opening a bond to trap two carriers.", "r²SCAN": {"crystal's_gap": 0.34, "in_the_perfect_crystal": "none found", "window": [0.02, 0.24], "at_the_core": "none found", "binding_eV_with_the_Fermi_level_at_the_window's_ends": [0.39, 0.39]}, "HSE06": {"crystal's_gap": 0.77, "in_the_perfect_crystal": "none found", "window": [0.04, 0.61], "at_the_core": {"+1/0": 0.57}, "binding_eV_with_the_Fermi_level_at_the_window's_ends": [0.36, 0.4]}}, "by_place": {"about": "r²SCAN's binding at each unlike place that it relaxed, with the charge +1 there and in the perfect crystal.", "columns": ["x from the core's middle (Å)", "y", "the clean site's volume (% over the crystal's)", "nearest atoms", "binding (eV)"], "rows": [[2.4, 3.5, 7.2, "4 Ge at 2.72–2.83 Å", 0.39], [-1.2, 3.6, 5.2, "4 Ge at 2.70–2.81 Å", 0.33], [0.2, 2.8, 7.2, "4 Ge at 2.73–2.78 Å", 0.3], [0.7, -0.6, 0.6, "4 Ge at 2.68–2.78 Å", 0.23], [-9.2, 9.4, 0.2, "4 Ge at 2.70 Å", 0.01, "between the dislocations"], [-2.2, -3.9, -5.8, "4 Ge at 2.65–2.68 Å", -0.17]]}, "structures_in_r²SCAN": {"about": "Of the main states. Atoms are given in Å from the guest, with z along the line, and at the core y normal to {111}. The crystal's nearest neighbours are 2.46 Å apart. A Löwdin charge depends on its basis, and suits only a comparison of the two places.", "clean_core": {"period_ang": 8.03, "in_8.03_ang_of_line": {"rings_of_3_4_5_or_7_atoms": {"5": 4, "7": 8}, "atoms_without_their_four_usual_neighbours": {}}, "shortest_and_longest_bonds_ang": {"Ge–Ge": [2.4, 2.58]}, "least_and_greatest_bond_angle_deg": [94, 134]}, "at_the_core": {"ang_from_the_core's_middle": 4.2, "side": "away from the extra half-plane (stretched)", "clean_site's_Voronoi_volume_percent_over_the_crystal's": 7.2, "clean_site's_neighbours": {"Ge": 4}, "electron's_potential_energy_at_the_clean_site_over_the_far_atoms'_eV": -0.17, "nearest_atoms": "4 Ge at 2.72–2.83 Å", "ang_off_its_site": 0.06, "host_atoms_that_moved_over_0.3_bonds": 0, "Lowdin_charge_e": 0.32, "moment_added_to_the_cell_muB": 0.0, "charge_correction_eV": 0.04, "atoms": ["Bi 0.00 0.00 0.00", "Ge 1.48 -0.74 2.16", "Ge 1.53 -0.75 -2.16", "Ge 0.04 2.77 0.01", "Ge -2.71 -0.81 0.14", "Ge 0.18 0.17 -4.04", "Ge 1.66 -3.20 1.87", "Ge -3.56 0.09 -1.99", "Ge 0.18 0.17 4.09", "Ge 0.67 -4.12 -0.26", "Ge -1.15 3.48 -2.03", "Ge -1.15 3.47 2.07", "Ge -3.58 0.08 2.22", "Ge 2.42 3.48 0.01", "Ge 3.75 0.20 2.02", "Ge 3.78 0.22 -2.00", "Ge 1.94 -3.18 -2.12"]}, "in_the_perfect_crystal": {"nearest_atoms": "4 Ge at 2.70 Å", "ang_off_its_site": 0.0, "host_atoms_that_moved_over_0.3_bonds": 0, "Lowdin_charge_e": 0.35, "moment_added_to_the_cell_muB": 0.0, "charge_correction_eV": 0.05, "atoms": ["Bi 0.00 0.00 0.00", "Ge 1.28 -0.90 2.20", "Ge 1.28 -0.90 -2.20", "Ge 0.00 2.70 0.00", "Ge -2.54 -0.90 0.00", "Ge -0.01 0.01 -4.07", "Ge -0.01 0.01 4.07", "Ge -3.53 0.01 -2.05", "Ge -2.34 -3.34 0.00", "Ge -3.53 0.01 2.05", "Ge -1.18 3.32 -2.05", "Ge 1.18 -3.34 -2.03", "Ge -1.18 3.32 2.05", "Ge 1.18 -3.34 2.03", "Ge 3.54 0.01 -2.03", "Ge 2.37 3.32 0.00", "Ge 3.54 0.01 2.03"]}}, "notes_on_the_results": {"doubts": ["Our DFT code warned of gap_may_close in HSE06 and the dielectric-dependent r²SCAN hybrid."]}, "run_times": ["r²SCAN relaxation of the host alone in the dipole's cell, with a search for lower electronic states, in our DFT code (576 atoms): 376 s on 32 vCPUs (AMD EPYC).", "a search of a defect's sites and shapes, with the learned potential PET-MAD, 2 runs (576 atoms): 124 to 275 s each on 16 vCPUs (AMD EPYC).", "r²SCAN relaxation of the defect in the dipole's cell, with a search for lower electronic states, in our DFT code, 13 runs (576 atoms): 29 to 154 s each on one H100.", "relaxations with a learned potential, and not DFT, 6 runs (576 atoms): 4 to 11 s each on one shared H100.", "HSE06 single point of the defect in the dipole's cell, with a search for lower electronic states, in our DFT code, 2 runs (576 atoms): 51 to 63 s each on one H100.", "HSE06 single point of the host alone in the dipole's cell, with a search for lower electronic states, in our DFT code (576 atoms): 48 s on one H200.", "r²SCAN relaxation of carriers that the clean core traps, in the dipole's cell, with a search for lower electronic states, in our DFT code, 2 runs (576 atoms): 417 to 443 s each on 32 vCPUs (AMD EPYC).", "dielectric-dependent r²SCAN hybrid single point of the defect in the dipole's cell, with a search for lower electronic states, in our DFT code (576 atoms): 67 s on one H100.", "dielectric-dependent r²SCAN hybrid single point of the host alone in the dipole's cell, with a search for lower electronic states, in our DFT code (576 atoms): 61 s on one H200.", "r²SCAN relaxation of the host alone in the perfect supercell, with a search for lower electronic states, in our DFT code (576 atoms): 359 s on 32 vCPUs (AMD EPYC).", "r²SCAN relaxation of the defect in the perfect supercell, with a search for lower electronic states, in our DFT code, 3 runs (576 atoms): 479 to 975 s each on 32 vCPUs (AMD EPYC).", "HSE06 single point of the defect in the perfect supercell, with a search for lower electronic states, in our DFT code (576 atoms): 48 s on one H200.", "HSE06 single point of the host alone in the perfect supercell, with a search for lower electronic states, in our DFT code (576 atoms): 46 s on one H200.", "dielectric-dependent r²SCAN hybrid single point of the defect in the perfect supercell, with a search for lower electronic states, in our DFT code (576 atoms): 64 s on one H200.", "dielectric-dependent r²SCAN hybrid single point of the host alone in the perfect supercell, with a search for lower electronic states, in our DFT code (576 atoms): 62 s on one H200."]}